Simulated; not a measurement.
{"step": "Al(C2H5)2(dmap)* → Al(C2H5)2* + dmap*", "abbreviations": {"dmap": "1-dimethylamino-2-propoxide, C5H12NO"}, "face": "θ-CuAl₂(101)", "about": "Part of a network of reactions for the thermal atomic layer deposition of CuAl2 on itself. The slab was cut from the crystal at rev-vdW-DF2's lattice (a = 6.044, c = 4.870 Å), and is 6.3 Å thick, with its lowest 42% of atoms held and Al and Cu outermost. In rev-vdW-DF2 its surface energy is 20% above that of the lowest face that was tried, (001), at chemical potentials midway between those of the film's equilibria with its two neighbouring solids. In rev-vdW-DF2's tests of this slab with Cl, CO and an adatom, a finer k-mesh than the energies' moved an energy of adsorption by up to 0.03 eV (2.5%), a wider cell (where the site was the same) by 0.01 eV (1.1%), and more held layers by 0.11 eV (10.4%), where the percentages are of those energies' mean size. By rev-vdW-DF2's static energies this ending would take up more Al even at the film's Al-poor limit, so a lone fragment here binds to a face that would probably be partly covered. The film is taken to be this form of the crystal, though it may grow in another, or be amorphous.", "method": "Plane-wave PAW DFT in our DFT code. rev-vdW-DF2 made the structures and vibrations, from starts that learned potentials proposed, and r²SCAN+rVV10, optB88-vdW and RPBE are single points on those structures. optB88-vdW is close kin to rev-vdW-DF2, so their agreement shows little, and RPBE has no dispersion, so it binds large fragments too weakly. A star marks what is adsorbed. Each fragment is alone in its cell on a clean face, where a film that grows is crowded and rough. Energies are electronic, with no zero-point energy unless they say so. The slab is Al64Cu32, with its lowest 40 atoms held, in a cell of 1.88 nm² by 25 Å, with a dipole correction. Its k-mesh is 2×2 shifted for structures and 2×2 shifted for energies, which are extrapolated from a Gaussian smearing of 0.2 eV. Each energy had a search for lower electronic states. rev-vdW-DF2's also tested for a magnet, and the other methods have spin only where it found one. Wavenumbers are with the slab held still, so by the reduced mass the stretch of a bond to one of its atoms is too low, by up to about half where that atom is much the lighter. Reactants and products are each at their lowest found, and apart, from runs that aren't among those timed here. Free molecules and solids were relaxed in rev-vdW-DF2 too, in cells and meshes of their own, and each method has one cutoff for them and the slab. Atoms count as bonded within 1.22 times the sum of their covalent radii plus 0.1 Å, and hollows of different stacking aren't told apart.", "search": "The learned potential PET-MAD began 32 scans, and refined the lowest, which it also tried at 24 other places. Another learned potential climbed from 32 copies of the lowest tops. DFT tried 3 of the lowest paths, and a lower one may exist. Moves between sites and conformers are taken to be faster than the step. One calculator jumped between all these structures, which is the likely cause of any warning on its trajectory's energy.", "known_errors": ["Against 15 barriers of small molecules on Ru, Rh, Ir and NiAl, derived from measurements (three are those of functionals that match molecular beams, one of them RPBE), the mean absolute error was 0.41 eV (46% of the mean size) in rev-vdW-DF2, 0.50 (55%) in r²SCAN+rVV10, 0.35 (39%) in optB88-vdW and 0.16 (18%) in RPBE. On average rev-vdW-DF2 put the 7 from the gas 0.56 eV (77%) too low, the 5 splittings on the surface 0.29 eV (31%) too low and the 3 recombinations 0.28 eV (22%) too high. In rev-vdW-DF2, 29 differences between them of over 0.2 eV (0.87 on average) were 58% off, and 86% had the right sign. So rev-vdW-DF2 missed our pass mark (0.2 eV and 25%, with differences under 50% off and 85% right in sign). RPBE met it. Trends between faces are barely tested. No measured case had a halogen, a precursor or a large ligand, or was on Mo or a silicide.", "In all 26 whole reactions that were checked against tabulated enthalpies (of metal halides, carbonyls and RuO₄), all four methods put the way from the gaseous precursor to the film too far uphill, by a mean 1.6 to 1.9 eV a molecule (47% to 57% of the mean size). Their spread doesn't show this error, and how it's shared among the steps is unknown.", "A random 162 steps were searched again on PET-MAD alone, about three times as hard and from another seed. In rev-vdW-DF2 its top was over 0.1 eV lower (about 14% of a typical barrier) in 24, and that much higher in 11. Only 10 of the lower ones were converged saddles that lead to the products, and those were at most 0.5 eV lower.", "As a test of the program alone, VASP made r²SCAN+rVV10 single points on the same structures for 1099 steps of smaller fragments without spin. Its barriers differed from our DFT code's by a mean 0.004 eV (0.6% of their mean size), and by at most 0.03."], "outcome": "The top is a saddle that was converged on DFT's forces, with a negative curvature along its mode. DFT relaxations from its two sides gave the structures before and after it. Those could stop at 0.05 eV/Å, so either may be a shelf and no true minimum.", "top_above_the_reactants_eV": {"rev-vdW-DF2": 0.69, "r²SCAN+rVV10": 0.83, "optB88-vdW": 0.69, "RPBE": 0.75, "range": "0.14 eV, 19% of their mean size (0.14 eV without RPBE)"}, "top_above_the_free_molecule_eV": {"rev-vdW-DF2": -0.91, "r²SCAN+rVV10": -0.95, "optB88-vdW": -1.04, "RPBE": 0.8, "range": "1.84 eV, 199% of their mean size (0.13 eV without RPBE)", "signs": "differ, but only by RPBE's"}, "reaction_energy_eV": {"rev-vdW-DF2": 0.19, "r²SCAN+rVV10": 0.23, "optB88-vdW": 0.19, "RPBE": 0.07, "range": "0.16 eV, 94% of their mean size (0.04 eV without RPBE)", "signs": "agree"}, "rates": {"about": "By transition-state theory, at kT/h over the highest in free energy of the top and the two sides, with no tunnelling, diffusion or count of equivalent paths. Where two fragments meet, a constant is per site, and is to be multiplied by both coverages. The adsorbate's atoms vibrate harmonically on a rigid slab, with imaginary modes and those under 50 cm⁻¹ raised to that, which understates the entropy of what is loosely bound.", "°C": [200, 300, 400], "forward": {"rev-vdW-DF2_zero_point_change_to_the_top_eV": -0.01, "rev-vdW-DF2_prefactor_over_the_top_at_300_°C_per_s": "2.1e+12", "log10_rate_constant_per_s": {"rev-vdW-DF2": [5.1, 6.3, 7.3], "r²SCAN+rVV10": [3.6, 5.2, 6.3], "optB88-vdW": [5.1, 6.4, 7.3], "RPBE": [4.4, 5.8, 6.8], "range": [1.5, 1.2, 1.0], "range_without_RPBE": [1.5, 1.2, 1.0]}}, "backward": {"rev-vdW-DF2_zero_point_change_to_the_top_eV": 0.0, "rev-vdW-DF2_prefactor_over_the_top_at_300_°C_per_s": "1.6e+11", "log10_rate_constant_per_s": {"rev-vdW-DF2": [5.8, 6.7, 7.4], "r²SCAN+rVV10": [4.8, 5.9, 6.7], "optB88-vdW": [5.9, 6.8, 7.5], "RPBE": [3.9, 5.1, 6.0], "range": [2.0, 1.7, 1.5], "range_without_RPBE": [1.1, 0.9, 0.8]}}, "from_the_gas": {"about": "Of an ideal gas that is trapped at every collision, and then either leaves or takes this step, on 15 sites a nm².", "collisions_per_site_and_s_at_10_Pa": [5900.0, 5400.0, 4900.0], "log10_chance_per_collision": {"rev-vdW-DF2": [0.0, 0.0, -0.1], "r²SCAN+rVV10": [0.0, 0.0, -0.1], "optB88-vdW": [0.0, 0.0, 0.0], "RPBE": [-15.2, -13.6, -12.4], "range": [15.2, 13.6, 12.4], "range_without_RPBE": [0.0, 0.0, 0.1]}}}, "in_rev-vdW-DF2": {"apart": {"Al(C2H5)2(dmap)*": "Al to 1 Al and 1 Cu; O to 1 Al; N to 1 Al", "Al(C2H5)2*": "Al to 1 Al and 1 Cu", "dmap*": "O to 2 Al; N to 1 Al"}, "along_the_path": {"before": {"eV_against_the_top_on_the_structures_mesh": -0.45, "parting_Al1–O22_Å": 1.93, "bonded": "Al to 2 Al and 1 Cu; O to 1 Al; N to 1 Al"}, "top": {"eV_against_the_top_on_the_structures_mesh": 0.0, "parting_Al1–O22_Å": 2.72, "bonded": "Al to 1 Al and 1 Cu; O to 2 Al; N to 1 Al"}, "after": {"eV_against_the_top_on_the_structures_mesh": -0.12, "parting_Al1–O22_Å": 3.81, "bonded": "Al to 1 Al and 1 Cu; O to 2 Al; N to 1 Al"}}, "at_the_top": {"bonds_to_the_slab_Å": {"Al1–Cu(s)": [2.5], "Al1–Al(s)": [2.79], "O22–Al(s)": [1.99, 2.06], "N26–Al(s)": [2.22]}, "own_bonds_Å": {"Al1–C2": 2.01, "C2–C5": 1.54, "Al1–C9": 2.0, "C9–C12": 1.53, "C16–C20": 1.51, "C20–O22": 1.46, "C20–C23": 1.51, "C23–N26": 1.49, "N26–C27": 1.48, "N26–C31": 1.48}, "bader_charge_e": -0.64, "bader_charges_e": {"Al1": 1.84, "C2": -0.64, "C5": 0.03, "C9": -0.64, "C12": 0.03, "C16": 0.01, "C20": 0.42, "O22": -1.41, "C23": 0.29, "N26": -1.1, "C27": 0.29, "C31": 0.27}, "work_function_eV": {"clean": 4.58, "with_it": 3.75}, "d_band_centre_of_the_bonded_atoms_when_clean_eV": -3.3, "largest_move_of_a_slab_atom_Å": 0.51, "wavenumbers_cm-1": "79i 50 64 68 76 82 100 105 113 135 144 152 156 166 176 186 196 220 230 241 252 257 267 307 322 333 415 447 464 494 502 523 545 585 591 802 819 885 896 903 911 924 935 975 988 995 1012 1042 1071 1077 1121 1155 1159 1160 1175 1207 1213 1225 1262 1299 1326 1354 1361 1361 1367 1385 1389 1390 1412 1419 1424 1429 1432 1433 1441 1443 1443 1444 1448 1453 2831 2854 2898 2905 2906 2913 2918 2925 2925 2928 2933 2954 2959 2963 2984 2989 3000 3004 3013 3014 3031 3036", "structure_Å": "Al1 0.00 0.00 2.04; C2 -1.02 1.48 2.93; H3 -0.52 2.42 2.63; H4 -2.03 1.58 2.48; C5 -1.09 1.44 4.47; H6 -1.69 2.27 4.88; H7 -1.52 0.50 4.86; H8 -0.08 1.51 4.91; C9 1.23 -0.85 3.36; H10 1.95 -0.01 3.48; H11 0.70 -0.89 4.33; C12 2.00 -2.14 3.12; H13 1.32 -3.00 2.98; H14 2.62 -2.08 2.21; H15 2.68 -2.40 3.95; C16 -1.87 -2.64 3.21; H17 -2.35 -3.26 3.98; H18 -1.29 -3.32 2.55; H19 -1.17 -1.95 3.70; C20 -2.93 -1.91 2.41; H21 -3.61 -2.66 1.97; O22 -2.35 -1.15 1.30; C23 -3.72 -0.91 3.23; H24 -4.19 -1.39 4.10; H25 -3.04 -0.12 3.59; N26 -4.75 -0.28 2.37; C27 -5.12 1.05 2.93; H28 -5.49 0.93 3.96; H29 -4.25 1.72 2.92; H30 -5.91 1.50 2.31; C31 -5.97 -1.13 2.34; H32 -6.39 -1.21 3.36; H33 -6.71 -0.67 1.68; H34 -5.73 -2.13 1.95; Cu(s) 0.54 -0.83 -0.26; Al(s) 0.58 1.66 -0.14; Al(s) -1.69 -2.09 -0.32; Al(s) -3.83 -0.07 0.36"}}, "notes": ["Whatever has over nine atoms other than H is in a wider cell than the rest. Each energy is taken against its own cell's clean slab.", "No barrier was sought between the gas and its adsorbed state."], "run_times": ["a search for a fragment's poses with the learned potential PET-MAD (130 atoms): 1,258 s on 16 vCPUs (Intel Xeon).", "a search for a step's saddles with the learned potential PET-MAD (130 atoms): 1,577 s on 16 vCPUs (AMD EPYC).", "rev-vdW-DF2 search for a saddle and its ends in our DFT code, with the learned potential PET-MAD choosing the steps, 2 runs (130 atoms): 728 to 2,907 s each on 16 vCPUs (AMD EPYC, Intel Xeon).", "rev-vdW-DF2 relaxation of a slab in our DFT code (96 atoms): 142 s on 16 vCPUs (Intel Xeon).", "rev-vdW-DF2 single point on a slab in our DFT code, with a search for lower electronic states, 3 runs (96 to 130 atoms): 40 to 200 s each on 16 vCPUs (AMD EPYC, Intel Xeon).", "r²SCAN+rVV10 single point on a slab in our DFT code, with a search for lower electronic states, 2 runs (96 to 130 atoms): 114 to 136 s each on 16 vCPUs (AMD EPYC, Intel Xeon).", "optB88-vdW single point on a slab in our DFT code, with a search for lower electronic states, 2 runs (96 to 130 atoms): 31 to 54 s each on 16 vCPUs (AMD EPYC).", "RPBE single point on a slab in our DFT code, with a search for lower electronic states, 2 runs (96 to 130 atoms): 27 to 43 s each on 16 vCPUs (AMD EPYC).", "searches for saddles and their ends with a learned potential, and not DFT (130 atoms): 20 s on one shared H100.", "rev-vdW-DF2 force constants of an adsorbate by finite differences in our DFT code, 6 runs (130 atoms): 626 to 2,890 s each on 16 vCPUs (AMD EPYC, Intel Xeon)."]}